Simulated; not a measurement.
{"formula": "Li2HfBr6", "space_group": "P-31m", "property": "effective masses", "method": {"name": "r²SCAN+rVV10 without spin–orbit coupling or phonons, as the bare bands' conductivity masses, averaged over each edge's carriers at 300 K", "program": "The DFT code and BoltzTraP2 26.3.1"}, "notes": ["A carrier's mass is the harmonic mean over directions.", "The distance to the next band is the least at one k-point, among the states within 0.1 eV of the edge.", "Coordinates of k are in the reciprocal axes of the conventional cell.", "The remaining notes are on the crystal's structure and ground state.", "The gap of a halide in r²SCAN+rVV10 is typically 25 to 35% too narrow, by our tests.", "With spin–orbit coupling a gap in r²SCAN+rVV10 is usually too narrow, so it needn't be nearer the real one than the gap without."], "caution": "Some of these results are doubtful; see the notes after them.", "structure": {"cell": {"a": 6.632, "c": 6.248}, "sites": [["Li", "2c", "1/3", "2/3", 0], ["Hf", "1a", 0, 0, 0], ["Br", "6k", 0.322, 0, 0.2414]], "relaxed_in": "r²SCAN+rVV10", "starting_structure": "a calculated one, made by putting other elements into a structure from the Materials Project or the Crystallography Open Database and relaxing it with the learned potential PET-OMat"}, "values": {"electron_mass_mₑ": 3.1, "electron_masses_by_direction_mₑ": {"in the ab plane": 2.3, "along c": 10}, "electron_density_of_states_mass_mₑ": 9.8, "effective_density_of_conduction_states_at_300_K_per_cm3": 7.8e+20, "conduction_bottom_at": "near k = (0.43, 0.14, 0.33)", "distance_to_the_next_conduction_band_eV": 0.03, "hole_mass_mₑ": 1.3, "hole_masses_by_direction_mₑ": {"in the ab plane": 3.9, "along c": 0.57}, "hole_density_of_states_mass_mₑ": 2.7, "effective_density_of_valence_states_at_300_K_per_cm3": 1.1e+20, "valence_top_at": "Γ", "distance_to_the_next_valence_band_eV": 0.02}, "ground_state": {"method": "r²SCAN+rVV10", "program": "dft", "energy_above_hull_meV_per_atom": 0, "magnetic_order": "none"}, "notes_on_the_results": {"on_the_method": {"known_error": "We have no test on bands as narrow as its electrons', whose masses depend strongly on the functional, and whose real carriers often hop as small polarons, while in our tests the holes' masses of nine semiconductors were 13% off HSE06's."}}, "run_times": {"this_property": ["r²SCAN+rVV10 single point with band energies, 3 runs (9 atoms, 4×4×4 k-mesh): from 5 s (bands at 5 k-points) to 9 s (bands at 44 k-points) on 4 vCPUs (AMD EPYC), summing to 21 s.", "r²SCAN+rVV10 single point with band energies, 4 runs (9 atoms, 4×4×4 k-mesh): from 5 s (bands at 280 k-points) to 11 s (bands at 320 k-points) on 16 vCPUs (AMD EPYC), summing to 34 s.", "BoltzTraP2, band interpolation and Boltzmann transport (9 atoms, 9 bands, 544 irreducible k-points): 32 s on 4 vCPUs (Intel Xeon).", "Together these used 13 vCPU-minutes."]}}